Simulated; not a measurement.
{"title": "On bare bixbyite In₂O₃(111), SiBr₄ converts the oxide: one In atom leaves with Br ligands, and the rest of the reagent stays", "sort": "conversion", "process": "A model of a step in thermal atomic layer etching. Materials and reagents are varied systematically, so this pair needn't be a known or workable etch.", "surface": "bare bixbyite In₂O₃(111). The reacting atom is one of the top In atoms, chosen for its low coordination. It starts with 5 O as neighbours.", "notation": "Each energy is that of its equation's right side less the left, so it's negative where energy is released. What isn't in square brackets is a gas.", "series": [{"series": "On oxides, SiBr₄ converts the oxide: a metal atom leaves with Br ligands, and the rest of the reagent stays", "what_changes": "the surface", "here": "bare bixbyite In₂O₃(111)"}, {"series": "On the (111) face of a bixbyite oxide, SiBr₄ converts the oxide: a metal atom leaves with Br ligands, and the rest of the reagent stays", "what_changes": "the compound", "here": "In₂O₃"}], "method": {"slab": "The slab was cut from the bulk crystal, with 3 trilayers, of which the lowest is held. Its back is bare and relaxed. For this record DFT relaxed all but the 40 held atoms of the slab's 120 (In₄₈O₇₂), in a periodic cell of 14.32 by 14.32 Å at 120° (1.78 nm²) that is 27.5 Å high.", "dft": "Plane-wave PAW DFT in our DFT code, with a cutoff of 570 eV (around which the plane waves fade out), the Γ point alone, Gaussian smearing of 0.02 eV and a dipole correction. Each gas is one molecule in a box, at the same cutoff. Structures were converged on r²SCAN+rVV10's own forces, to 0.03 eV/Å unless a doubt says otherwise, by our optimiser, in which a learned potential only chooses the next point. Each energy is then a single point with a search for lower electronic states, magnetic ones included. The values in HSE06-D3(BJ), rev-vdW-DF2, RPBE and ωB97M-V are such single points on r²SCAN+rVV10's structures, and not those methods' own minima or saddles. RPBE has no dispersion term, so can put a state that dispersion binds, as it does a large adsorbed molecule, far too high.", "search": "Each changed surface was searched with the potential PET-MAD-S 1.6, learned from r²SCAN without spin, with D3(BJ) added, in 432 relaxations from random starts, short hot dynamics, ligands placed anew and hops of anions. Only forms in which every ligand is whole and bonded to some metal atom or the new centre, and no other metal atom has moved by over 1.6 Å, were counted. Those counts include a deeper search, from new starts and with more moves of anions, for the surface with 1 Si in place of its In atom, and 1 Br adsorbed. Molecules' shapes and spins were searched with the learned potential OrbMol-v2. DFT relaxed the lowest one or few of each, and its own lowest is given. A lower form may exist."}, "known_errors": ["This sort of step hasn't been checked against measurements on surfaces.", "A search with twice the effort and another seed led DFT to a form of one of the changed surfaces over 0.1 eV lower in 11 of 46 repeated cases (by up to 1.33 eV). Those repeats were made without any deeper search. On halides, slabs with 1.5 to 2.1 times the atoms changed 12 cases' energies by 0.076 eV on average (2.1% of their mean size), and by at most 0.22. VASP, on the same structures and where it found the same total moments, changed 26 cases' energies by 0.035 eV on average (1.3% of their mean size), and by at most 0.18. A finer k-mesh changed 24 cases' energies by 0.007 eV on average (0.2% of their mean size), and by at most 0.08.", "With two or more ligands on the atom, one search alone can miss a far lower form. ", "Molecules and crystals passed our check of the changes between like cases, against measured or tabulated enthalpies, which include the vibrations that these energies lack. r²SCAN+rVV10's mean errors, with their shares of the enthalpies' mean size, were 0.17 eV (5%) for 19 sublimations of halides, 0.10 eV (9%) for 13 gaseous dimers and adducts, 0.31 eV (33%) for 9 gas reactions that each exchange two to four F for Cl (half of it from InF₃ alone) and 0.33 eV (35%) for 4 reactions that form gaseous acetylacetonates. In the first two groups its values mostly lie above the enthalpies. On r²SCAN+rVV10's structures the four shares were 4, 8, 50 and 52% in HSE06-D3(BJ); 11, 10, 39 and 46% in rev-vdW-DF2; 43, 42, 41 and 53% in RPBE; 4, 5, 35 and 24% in ωB97M-V.", "Energies are electronic ones, extrapolated to no smearing, with no zero-point, thermal or entropy terms and no spin–orbit coupling. They hold for this slab and coverage, and the slab's size wasn't varied for this case.", "These are differences between minima. No barrier was calculated, nor any decomposition of the ligands, and each gas is the one written molecule, though some would condense or form larger ones.", "A conversion counts from the free reagent and the bare surface, so it includes the binding of all that stays. The merely adsorbed reagent may lie far lower, so a negative value doesn't show that the oxide is etched."], "values": [{"quantity": "energy of the conversion", "definition": "[the starting surface] + SiBr₄ → [the surface with 1 Si in place of its In atom, and 1 Br adsorbed] + InBr₃", "eV": {"r²SCAN+rVV10": -2.93, "HSE06-D3(BJ)": -3.05, "rev-vdW-DF2": -2.86, "RPBE": -2.68, "ωB97M-V": -3.16}, "agreement": "The 4 methods with dispersion agree on the sign, and span 0.30 eV, or 10% of r²SCAN+rVV10's value. RPBE, without dispersion, has the same sign as r²SCAN+rVV10."}], "states": {"about": "All of these are r²SCAN+rVV10's, unless a key names another method. An atom's number is its place in the cell, and a bonded neighbour is any atom within about 1.3 times the sum of the covalent radii. A slab's gap and edges are those of the whole thin slab at its k-points, surface states and underside included, so they aren't the material's own. Where a molecule has no bound empty level, its LUMO is a state of its box. The dipole is the whole cell's, and is positive where its positive end is on top. Numbers differ from state to state. Positions are those of the reacting atom, its ligands and their bonded neighbours, or of the atoms around a vacancy, with the vacuum along +z.", "each": [{"state": "the starting surface", "formula": "In₄₈O₇₂", "bonded_neighbours_Å": {"In107": "O116 2.10, O78 2.13, O109 2.13, O110 2.15, O89 2.30"}, "bonds_that_tie_it_to_the_surface_Å": {"In107": [2.1, 2.13, 2.13, 2.15, 2.3]}, "bader_charges_e": {"In107": 1.91}, "gap_eV": {"r²SCAN+rVV10": 1.42, "HSE06-D3(BJ)": 2.39}, "band_edges_from_the_vacuum_eV": {"r²SCAN+rVV10": {"highest_filled": -6.51, "lowest_empty": -5.09}, "HSE06-D3(BJ)": {"highest_filled": -7.19, "lowest_empty": -4.8}}, "dipole_e_Å": 0.0, "positions_Å": "O78 5.51 3.12 10.99; O89 3.23 4.23 12.35; In107 5.17 3.21 13.09; O109 6.97 2.15 13.48; O110 5.53 5.29 13.48; O116 3.66 1.83 13.58"}, {"state": "SiBr₄", "formula": "SiBr₄", "bonded_neighbours_Å": {"Si1": "Br4 2.19, Br3 2.19, Br5 2.19, Br2 2.19"}, "bader_charges_e": {"Si1": 2.72, "Br5": -0.68}}, {"state": "the surface with 1 Si in place of its In atom, and 1 Br adsorbed", "formula": "In₄₇SiO₇₂Br", "other_starts_relaxed_by_dft_lie_higher_by_eV": [0.09, 0.09, 0.26], "bonded_neighbours_Å": {"Si120": "O115 1.64, O109 1.68, O108 1.70, O78 1.70"}, "bonds_that_tie_it_to_the_surface_Å": {"Si120": [1.64, 1.68, 1.7, 1.7]}, "ligands'_bonds_to_metal_atoms_Å": ["Br: Br121–In102 2.74, Br121–In105 2.82"], "bader_charges_e": {"Si120": 3.28, "Br121": -0.59}, "gap_eV": {"r²SCAN+rVV10": 1.33, "HSE06-D3(BJ)": 2.31}, "band_edges_from_the_vacuum_eV": {"r²SCAN+rVV10": {"highest_filled": -6.61, "lowest_empty": -5.28}, "HSE06-D3(BJ)": {"highest_filled": -7.31, "lowest_empty": -5.0}}, "dipole_e_Å": -0.22, "positions_Å": "O78 5.56 3.09 11.11; In102 3.48 6.09 12.91; In105 1.85 2.89 13.07; O108 6.87 2.26 13.26; O109 5.60 4.69 13.25; O115 4.20 2.11 13.24; Si120 5.45 3.08 12.81; Br121 2.14 4.93 15.00"}, {"state": "InBr₃", "formula": "InBr₃", "bonded_neighbours_Å": {"In1": "Br3 2.44, Br4 2.44, Br2 2.44"}, "bader_charges_e": {"In1": 1.41, "Br2": -0.47, "Br3": -0.47, "Br4": -0.47}, "homo_lumo_gap_eV": {"r²SCAN+rVV10": 4.13, "HSE06-D3(BJ)": 4.93}, "positions_Å": "In1 8.20 8.27 8.62; Br2 9.19 8.83 6.46; Br3 6.82 6.28 8.85; Br4 8.60 9.71 10.55"}]}, "run_times": ["r²SCAN+rVV10 relaxation in our DFT code, with the learned potential PET-MAD choosing the steps, 5 runs (120 to 121 atoms): 43 to 215 s each on 16 vCPUs (AMD EPYC, Intel Xeon).", "r²SCAN+rVV10 single point in our DFT code, with a search for lower electronic states, 5 runs (120 to 121 atoms): 70 to 303 s each on 16 vCPUs (AMD EPYC, Intel Xeon).", "search for low forms with the learned potential PET-MAD and D3(BJ), 3 runs (121 to 122 atoms): 1,171 to 3,072 s each on 16 vCPUs (AMD EPYC).", "search for low forms with the learned potential PET-MAD and D3(BJ), 2 runs (120 to 122 atoms): 1,525 to 2,192 s each on 32 vCPUs (AMD EPYC).", "rev-vdW-DF2 single point in our DFT code, with a search for lower electronic states, 2 runs (120 to 121 atoms): 56 to 143 s each on 16 vCPUs (AMD EPYC).", "RPBE single point in our DFT code, with a search for lower electronic states, 2 runs (120 to 121 atoms): 35 to 68 s each on 16 vCPUs (AMD EPYC).", "HSE06-D3(BJ) single point in our DFT code, with a search for lower electronic states (120 atoms): 15 s on one H100.", "ωB97M-V single point in our DFT code, with a search for lower electronic states (120 atoms): 31 s on one H200.", "search for a molecule's low forms with the learned potential OrbMol-v2, 2 runs (4 to 5 atoms): 7 to 10 s each on 8 vCPUs (AMD EPYC).", "r²SCAN+rVV10 relaxation of a molecule in our DFT code, with the learned potential OrbMol-v2 choosing the steps, 2 runs (4 to 5 atoms): 16 to 41 s each on 16 vCPUs (AMD EPYC, Intel Xeon).", "r²SCAN+rVV10 single point of a molecule in our DFT code, with a search for lower electronic states, 2 runs (4 to 5 atoms): 37 to 62 s each on 8 vCPUs (AMD EPYC, Intel Xeon).", "rev-vdW-DF2 single point of a molecule in our DFT code, with a search for lower electronic states, 2 runs (4 to 5 atoms): 20 to 32 s each on 8 vCPUs (AMD EPYC).", "RPBE single point of a molecule in our DFT code, with a search for lower electronic states, 2 runs (4 to 5 atoms): 10 to 17 s each on 8 vCPUs (AMD EPYC).", "HSE06-D3(BJ) single point of a molecule in our DFT code, with a search for lower electronic states, 2 runs (4 to 5 atoms): 8 to 11 s each on one H200.", "ωB97M-V single point of a molecule in our DFT code, with a search for lower electronic states (5 atoms): 17 s on one H100.", "HSE06-D3(BJ) single point in our DFT code, with a search for lower electronic states (121 atoms): 472 s on 16 vCPUs (Intel Xeon).", "ωB97M-V single point in our DFT code, with a search for lower electronic states (121 atoms): 2,257 s on 16 vCPUs (Intel Xeon).", "ωB97M-V single point of a molecule in our DFT code, with a search for lower electronic states (4 atoms): 11 s on one H200."]}